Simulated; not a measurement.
{"formula": "AgRuSbO6", "space_group": "C2/c", "property": "electric field gradients and quadrupole couplings", "method": {"name": "r²SCAN", "program": "dft", "known_error": "In our tests on 74 crystals, none a known magnet or with a U, 83 quadrupole couplings lay typically 10% from the measured ones, but small ones can be far off, and in four salts with nearly degenerate d orbitals Fe's Mössbauer splittings were mostly 1.6 to 3 times too large."}, "notes": ["The gradients are for atoms at rest. Vzz is the tensor's principal value of largest size. A coupling is the size of eQVzz/h, for the isotope's tabulated quadrupole moment Q (Stone, IAEA, INDC(NDS)-0833, 2021). A site's number counts its element's sites in the structure's order.", "Spin–orbit coupling is left out, which can move the gradients at and beside Sb. In our tests it moved some heavy elements' by next to nothing, and Bi's in Bi₂Se₃ by over half.", "The gradients are those of the magnetic state, whose order, uneven filling of the orbitals or slight distortion can give a site a gradient or an asymmetry that the structure's symmetry forbids. Where it makes a site's atoms differ, the largest is given. An NQR line leaves out the hyperfine field of that order, which would split it.", "The remaining notes are on the crystal's structure and ground state.", "Without a U, r²SCAN can turn an insulating oxide or halide with moments into a metal.", "The magnetic orders were compared without spin–orbit coupling, which is strong on Ru, and can change which is lowest.", "r²SCAN can give a metal moments that are too large, or that the real one lacks, and can choose the wrong order."], "caution": "Some of these results are doubtful; see the notes after them.", "values": {"sites": {"Ag": {"Vzz_1e21_V_per_m2": -9.64, "asymmetry": 0.42}, "Ru": {"Vzz_1e21_V_per_m2": 2.57, "asymmetry": 0.63, "isotope": "101Ru", "quadrupole_coupling_size_MHz": 28.6, "highest_NQR_line_MHz": 8.05}, "Sb": {"Vzz_1e21_V_per_m2": 5.4, "asymmetry": 0.31, "Vzz_axis": "at 62° to its shortest bond (to O)", "isotope": "121Sb", "quadrupole_coupling_size_MHz": 70.9, "highest_NQR_line_MHz": 20.9}, "O1": {"Vzz_1e21_V_per_m2": -6.27, "asymmetry": 0.85, "isotope": "17O", "quadrupole_coupling_size_MHz": 3.88, "highest_NQR_line_MHz": 1.05}, "O2": {"Vzz_1e21_V_per_m2": -9.21, "asymmetry": 0.15, "isotope": "17O", "quadrupole_coupling_size_MHz": 5.7, "highest_NQR_line_MHz": 1.7}, "O3": {"Vzz_1e21_V_per_m2": -9.62, "asymmetry": 0.14, "isotope": "17O", "quadrupole_coupling_size_MHz": 5.95, "highest_NQR_line_MHz": 1.78}}}, "structure": {"cell": {"a": 5.331, "b": 8.862, "c": 9.552, "beta": 96.31}, "sites": [["Ag", "4a", 0, 0, 0], ["Ru", "4e", 0, 0.33, 0.25], ["Sb", "4e", 0, 0.665, 0.25], ["O", "8f", 0.1058, 0.4912, 0.1383], ["O", "8f", 0.1629, 0.1802, 0.1366], ["O", "8f", 0.1711, 0.1855, 0.6368]], "relaxed_in": "r²SCAN", "starting_structure": "a calculated one from the Alexandria database"}, "ground_state": {"method": "r²SCAN", "program": "dft", "energy_above_hull_meV_per_atom": 50, "magnetic_order": "ferrimagnetic", "kind_of_order_is_decided_in_this_method": false}, "notes_on_the_results": {"notes": ["By Löwdin's projections, Sb's p orbital along the axis of Vzz holds 0.56 electrons, and the two across it 0.59 each on average. These counts move charge from anions to cations, so they compare only between sites with like neighbours, and to about 0.03 electron. In our tests an imbalance of under 0.2 electron followed the gradient poorly.", "At Ag, Ru, O1, O2 and O3, a coarser mesh of k-points may change the gradient by up to a quarter, or by 0.04 × 10²¹ V/m² where it is small.", "Where the asymmetry is near 1, Vzz's sign and axis say little.", "The remaining notes are on the crystal's structure and ground state.", "The crystal's relaxation began in space group P-31c with 18 atoms in the primitive cell, and didn't keep that symmetry.", "The magnetic order is undecided, since the lowest states are too close to rank with confidence."]}, "run_times": {"this_property": ["r²SCAN single point with electric field gradients, 2 runs (18 atoms, spin-polarised): 78 s (432 k-points) and 1.9 min (864 k-points) on 16 vCPUs (AMD EPYC).", "r²SCAN single point (18 atoms, 432 k-points, spin-polarised): 81 s on 16 vCPUs (AMD EPYC).", "Together these used 73 vCPU-minutes."]}}